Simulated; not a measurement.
{"formula": "C9H10HoN3O9", "space_group": "P-1", "property": "band gap", "method": {"name": "HSE06, without phonons or spin–orbit coupling", "program": "our DFT code", "known_error": "In our tests on crystals other than halides to which it gave 4 to 6 eV, HSE06 missed 14 measured band gaps by 0.4 eV on average, nearly always too narrow, and 28 edges of absorption by as much, either way."}, "notes": ["Real 4f levels can lie within the gap, and absorb light below it.", "Coordinates of k are in the reciprocal axes of the conventional cell.", "The remaining notes are on the crystal's structure and ground state.", "Ho is calculated as trivalent, with its 4f electrons held in the core, so their moment and levels are left out. Its PAW file is pslibrary's, regenerated with an added f projector that was set by agreement with VASP."], "values": {"band_gap_eV": 4.26, "gap_type": "indirect", "valence_top_at": "zone-boundary point k = (0.5, 0, 0.5)", "conduction_bottom_at": "zone-boundary point k = (0, 0.5, 0.5)", "least_direct_gap_eV": 4.29, "least_direct_gap_at": "zone-boundary point k = (0.5, 0.5, 0.5)"}, "structure": {"cell": {"a": 7.858, "b": 9.074, "c": 9.968, "alpha": 66.16, "beta": 72.96, "gamma": 81.34}, "sites": [["Ho", "2i", 0.1215, 0.4465, 0.2054], ["C", "2i", 0.024, 0.5896, 0.4561], ["C", "2i", 0.0718, 0.7734, 0.8876], ["C", "2i", 0.1847, 0.9113, 0.8435], ["C", "2i", 0.2226, 0.9465, 0.958], ["C", "2i", 0.2545, 0.9994, 0.6906], ["C", "2i", 0.33, 0.0705, 0.9233], ["C", "2i", 0.369, 0.1209, 0.6548], ["C", "2i", 0.4064, 0.1547, 0.7688], ["C", "2i", 0.4774, 0.4625, 0.9506], ["O", "2i", -0.0028, 0.7713, 0.7915], ["O", "2i", 0.0151, 0.3226, 0.4677], ["O", "2i", 0.0555, 0.6627, 0.0166], ["O", "2i", 0.0985, 0.6322, 0.3181], ["O", "2i", 0.1752, 0.9622, 0.3634], ["O", "2i", 0.1897, 0.4991, 0.7294], ["O", "2i", 0.3187, 0.429, 0.9787], ["O", "2i", 0.3362, 0.2359, 0.2813], ["O", "2i", 0.3956, 0.5589, 0.1514], ["N", "2i", 0.4444, 0.6866, 0.4587], ["N", "2i", 0.464, 0.2229, 0.5173], ["N", "2i", 0.4772, 0.7251, 0.3091], ["H", "2i", 0.0844, 0.037, 0.3207], ["H", "2i", 0.1151, 0.8616, 0.4286], ["H", "2i", 0.1629, 0.8741, 0.0758], ["H", "2i", 0.2442, 0.4598, 0.8147], ["H", "2i", 0.2256, 0.972, 0.6034], ["H", "2i", 0.2756, 0.5645, 0.6383], ["H", "2i", 0.2968, 0.125, 0.3212], ["H", "2i", 0.3546, 0.0997, 1.0109], ["H", "2i", 0.3965, 0.2387, 0.3543], ["H", "2i", 0.4198, 0.6646, 0.2668]], "relaxed_in": "r²SCAN+rVV10", "starting_structure": "a measured one from the Crystallography Open Database"}, "ground_state": {"method": "r²SCAN+rVV10", "program": "our DFT code", "energy_above_hull_meV_per_atom": 152, "band_gap_eV": 3.48, "magnetic_order_without_4f_moments": "none"}, "notes_on_the_results": {"notes": ["The remaining notes are on the crystal's structure and ground state.", "Its volume ends 7% smaller than in the measured structure from which it began. The calculation leaves out thermal and zero-point expansion."]}, "run_times": {"this_property": ["Our DFT code, HSE06 single point with band energies (64 atoms, 12 k-points, bands at 8 k-points): 6.0 min on 32 vCPUs (AMD EPYC)."]}}